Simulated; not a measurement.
{"formula": "LiNbO3", "space_group": "R3c", "property": "point defect", "of": {"defect": "interstitial Nb"}, "method": {"name": "r²SCAN supercell at one k-point, searched from several starting structures in PBEsol, relaxed in VASP, given its energies by single points in our DFT code, corrected for its size, and set against HSE06's band edges, with VASP's changes of energy in a larger supercell of 190 atoms", "program": "VASP 6.6.1 for the supercells' structures, with our DFT code for their energies, our DFT code for the band edges and the permittivity, and pydefect 0.10.1 for the correction", "known_error": "This sort of defect wasn't checked systematically, but donors' levels deeper than 0.1 eV were 0.4 eV from measured ones on average, and anion vacancies' 0.6 eV; formation energies were 0.5 eV off for Schottky and Frenkel pairs, nearly all in halides, and a like calculation of neutral oxygen vacancies was 0.8 eV off; those tests had no larger supercell. All those tests but the oxygen vacancies' had VASP's energies for the supercells, and not our DFT code's. The cells weren't relaxed again in our DFT code, which would usually change the energies only slightly. A capture's relaxation and emission peak are more sensitive to that."}, "notes": ["Charges from +5 to −1 were calculated, in a supercell of 80 atoms whose images lie 10.3 Å apart. There, at one mean-value k-point, away from Γ, VASP relaxed 23 defect structures with PBEsol, and then, with r²SCAN, the best at each charge that the defect held. A relaxation stops, often at its first step in the second functional, once it is predicted to gain under 4 meV more in the first or 8 meV in the second, and that gain is counted. One that runs out of steps may have up to 50 meV left. The size correction (after Kumagai and Oba) uses a static permittivity of 24 to 39 by axis.", "The remaining notes are on the crystal's structure and ground state.", "In a wide-gap oxide of Ti, V, Nb, Ta, Mo or W, the gap in r²SCAN is typically 0 to 15% below the measured edge of absorption, by our tests."], "caution": "Some of these results are doubtful; see the notes after them.", "values": {"host_band_gap_eV": 5.03, "stable_charges": null, "transition_levels": [{"charges": "+5/+4", "above_valence_band_eV": null, "below_conduction_band_eV": null}, {"charges": "+4/+3", "above_valence_band_eV": null, "below_conduction_band_eV": null}, {"charges": "+3/+1", "above_valence_band_eV": 4.33, "below_conduction_band_eV": 0.71}, {"charges": "+1/-1", "above_valence_band_eV": 4.35, "below_conduction_band_eV": 0.69}], "formation_energy_with_fermi_level_at_valence_band_top_eV": {"+5": -17.37, "+4": -13.45, "+3": -9.52, "+2": null, "+1": -0.86, "0": 3.48, "-1": 7.83}, "formation_energy_with_fermi_level_in_mid_gap_eV": -4.79, "growth_for_these_energies": {"favours_the_defect": "most", "chemical_potentials_from_elements_at_0_K_eV": {"Nb": -1.31}, "in_equilibrium_with": ["solid LiNb₃O₈ from the Materials Project", "solid LiNbO₂ from the Materials Project"]}, "opposite_growth": {"chemical_potentials_from_elements_at_0_K_eV": {"Nb": -7.71}, "in_equilibrium_with": ["O₂ gas at 1000 K and 1 bar", "solid Li₃NbO₄ from the Materials Project"], "adds_to_formation_energy_eV": 6.4}, "unpaired_electrons": {"+5": 0, "+4": 1, "+3": 0, "+1": 0, "-1": 0}, "capture_of_a_carrier": {"charge_before": 4, "captures": "hole", "zero_phonon_line_eV": 3.91, "relaxation_energy_eV": 0.86, "mean_phonon_energy_meV": 74, "huang_rhys_factor": null, "classical_barrier_to_nonradiative_capture_eV": null, "emission_peak_if_radiative_eV": 3.05, "emission_width_at_300_K_eV": 0.63}}, "structure": {"cell": {"a": 5.137, "c": 13.885}, "sites": [["Li", "6a", 0, 0, 0], ["Nb", "6a", 0, 0, 0.2178], ["O", "18b", 0.0448, 0.3436, 0.2808]], "relaxed_in": "r²SCAN", "starting_structure": "a measured one from the Crystallography Open Database"}, "ground_state": {"method": "r²SCAN", "program": "our DFT code", "energy_above_hull_meV_per_atom": 0, "magnetic_order": "none"}, "notes_on_the_results": {"notes": ["Aligned by the mean electrostatic potential, HSE06's valence-band top lies 0.72 eV below r²SCAN's, and its conduction-band bottom 0.37 eV above r²SCAN's, whose gap is 3.94 eV with the supercell's settings. Unless it is said below, a deep level stays put while those edges move, so its depth changes by that edge's shift.", "The formation energies and levels are from single points in our DFT code with r²SCAN, at the same k-point, on the structures that VASP relaxed: the perfect cell's and the defect's at charges of +5, +4, +3, +2, +1, 0 and −1. The elements' energies are our DFT code's too, as the chemical potentials are. The structures, the spins, the orbitals that decide which states count, the changes in the larger supercell and the relaxation that follows a capture are VASP's. So are r²SCAN's own gap and band edges above, and the energy by which the perfect crystal traps a carrier, which therefore compares only roughly with the energies here.", "With r²SCAN, VASP also relaxed the states that are stable or nearly so in a larger supercell, of 190 atoms whose images lie 13.7 Å apart, and corrected them likewise. That changed their energies by +0.34 eV at +5, +0.22 eV at +4, +0.07 eV at +3, +0.08 eV at +2, +0.06 eV at +1, +0.06 eV at 0 and +0.04 eV at −1. The results include those changes, while the structures, the relaxation that follows a capture and any other state's energy are the first cell's. A still larger cell might move (+5/+4), (+4/+3) and the formation energy by up to as much again, either way.", "The level (+3/+1) takes more than one electron at once, but a charge between may be stable, so a negative U isn't shown. The level (+1/−1) takes more than one electron at once, but there the charge 0 lies 0.00 eV higher, so near that a negative U isn't shown.", "At a charge of +3, it has 6 O at 1.95 to 2.22 Å, and one Li atom has moved 3.0 Å away from it. At a charge of +4, with one unpaired electron and 55% of the atoms' spin on one Nb, it has 6 O at 1.94 to 2.18 Å, and one Li atom has moved 3.1 Å away from it. At a charge of +1, it has 6 O at 2.06 to 2.16 Å and 1 Li at 2.44 Å. At a charge of +5, it has 6 O at 1.94 to 2.14 Å, and one Li atom has moved 3.1 Å away from it. At a charge of −1, it has 6 O at 2.16 Å, 1 Li at 2.44 Å and 1 Nb at 2.52 Å.", "From its element at 0 K, whatever else that would form, it costs 1.31 eV less.", "At a charge of +4 the defect can capture a hole from the valence-band top, which frees 3.91 eV. The atoms then move, by 1.7 amu^½ Å in mass-weighted distance, and give 0.86 eV to phonons, so the emission peaks at 3.05 eV. Of that relaxation, 0.45 eV is the correction for the cell's size, mostly for the ions' polarisation beyond it. The motion and its forces are only those within the cell. By the forces that set off that motion, the phonons' mean energy is 74 meV. That makes the band 0.60 eV wide at half its height in the cold, and 0.63 eV at 300 K. The classical barrier to capture and the Huang–Rhys factor are too sensitive to the small forces that were left on the initial structure to be given. Any error in HSE06's gap passes into these energies. Stiff modes rule the phonons' mean energy, so a Huang–Rhys factor made from it would be a lower bound. The hole is taken from its band's edge, though by this method it first traps itself in this crystal, by 0.73 eV, which would lower the zero-phonon line by as much. In our tests in GaN, this method's emission peaks were 0.15 to 0.9 eV too low.", "Where Nb has a partly filled d or f shell, its levels are less sure, since r²SCAN misplaces such a shell. At a charge of +5 the correction for the cell's size is 1.9 eV. It takes the charge as a point, and hasn't been tested here at so high a charge, so what rests on that state is less sure than usual.", "O₂ is taken as no richer than at 1000 K and 1 bar, and all else is at 0 K. With the Fermi level near enough to the valence-band top its energy is below zero, so it would form until it had pushed the Fermi level back.", "The size correction reaches 1.9 eV in the first supercell, so the energy at a charge of +5 is less sure. The charge +4 is stable by only 0.01 eV, which is within this method's error, so it may not be stable at all. Each charge's spin was chosen in PBEsol, at a k-point that splits degenerate levels, so a higher one may be the true one. Only its likeliest places were calculated, so a lower one may have been missed. At a charge of +3, +4 and +5 it has pushed one Li so far that it may have taken that atom's site, and left that atom as the interstitial. The two may then cost less apart. Only the nearest neighbours are listed, so longer bonds may be left out. In such a compound of Nb, HSE06's gap may be too wide as well as too narrow, and the levels' depths err with it. The edges' error also passes into the formation energies of charged states, and of those with a shallow or localised carrier.", "At some charges this defect may be lower with a carrier that traps itself beside it, since such a trap wasn't sought at every charge. So the values that this is likeliest to change aren't given, and the others are for the structures that were found."]}, "run_times": {"this_property": ["Our DFT code, r²SCAN single point, 9 runs: from 6 s (10 atoms, 108 k-points) to 83 s (81 atoms, 1 k-point, spin-polarised) on 4 vCPUs, summing to 6.5 min.", "Our DFT code, HSE06 single point with band energies (10 atoms, 4×4×4 k-mesh, bands at 5 k-points): 23 s on 16 vCPUs (AMD EPYC).", "Our DFT code, r²SCAN single point with band energies (10 atoms, 6×6×6 k-mesh, bands at 4 k-points): 8 s on 4 vCPUs (AMD EPYC).", "Our DFT code, r²SCAN DFPT Γ-point phonons, permittivity and Born charges with their ground state (10 atoms, 108 k-points, 108-point k-mesh for the density and further k-points of its own for the field's response): 26 s on 4 vCPUs (AMD EPYC 9R45).", "pydefect, finite-size charge corrections, 35 runs: 2 to 3 s each on 4 vCPUs, summing to 76 s.", "Its runs, timed or not, include those on the perfect crystal, and any on an element, but not those behind its hull of competing phases."]}}